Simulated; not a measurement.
{"formula": "Y3Co3Al4", "space_group": "Pnma", "property": "relaxed structure and formation energy", "method": {"name": "r²SCAN", "program": "dft", "known_error": "On magnetic metals in our tests, it missed measured formation enthalpies by 0.08 eV per atom and volumes by 2% on average. Its competing phases and elements may have used any of our builds. Put on one zero, their energies agreed within 0.13 meV per atom in nine of ten, but about one magnetic run in fifty ended in another state."}, "notes": ["A learned potential took the relaxation's first steps, and DFT finished it. No distortion of lower symmetry was looked for, except any that an order of spins or orbitals brings, so the crystal may be unstable against one.", "The hull is built from a list of measured and predicted phases of these elements, in the same method. Most of those were relaxed by a learned potential and then loosely by DFT, which in a few left the potential's cell as it was.", "In our tests the cohesive energies of 22 transition metals missed by 0.4 eV per atom on average, and a compound carries its elements' errors in proportion.", "The states at the Fermi level are averaged over about 0.1 eV.", "A label such as Y1 counts that element's sites, in the structure's order.", "The formation energy is relative to hcp Y (ferromagnetic in r²SCAN, unlike the real metal; the moments lower that metal by about 40 meV per Y atom), ferromagnetic fcc Co (lower in r²SCAN than its usual form) and fcc Al.", "Our list of phases has no other structure of this formula, so none was compared.", "r²SCAN puts the magnetic metals Cr, Fe and Co too low in energy beside many of their compounds, so one that has been made can seem unstable, most of all where that element is among its competing phases. In our tests, the formation energies of CoSb, Co₂P, Zr₂Co, HfCo₂, FeGe, FeSi and Cr₃Si lay about 0.1 to 0.2 eV per atom above measured ones, but those of Pt's alloys with Cr or Fe (CrPt₃, FePt, FePt₃ and Fe₃Pt) lay about as far below.", "r²SCAN can give a metal moments that are too large, or that the real one lacks, and can choose the wrong order."], "values": {"formation_energy_eV_per_atom": -0.399, "energy_above_hull_meV_per_atom": 37, "cohesive_energy_eV_per_atom": 4.49, "band_gap_eV": 0.0, "states_at_fermi_level_per_eV_per_atom": 0.67, "unenhanced_sommerfeld_coefficient_mJ_per_K2_per_mol_of_atoms": 1.58, "density_g_per_cm3": 5.1, "volume_Å3_per_atom": 17.96, "magnetic_order": "antiferromagnetic", "kind_of_order_is_decided_in_this_method": true, "net_moment_μB_per_formula_unit": 0.0, "dimensions_of_bonding": 3, "is_polar": false, "nearest_neighbours_Å": {"Co–Al": 2.44, "Y–Co": 2.7}, "neighbours": {"Y1": "5 Co (2 at 2.86, 2 at 2.98 and 1 at 3.02 Å), 6 Al at 3.10 to 3.17 Å and 4 Y (2 at 3.48, 1 at 3.55 and 1 at 3.65 Å)", "Y2": "4 Co (2 at 2.70 and 2 at 2.93 Å), 8 Al (2 at 3.16, 2 at 3.20 and 4 at 3.28 Å) and 3 Y (1 at 3.55, 1 at 3.62 and 1 at 3.68 Å)", "Y3": "4 Co (2 at 2.91 and 2 at 3.04 Å), 8 Al at 3.10 to 3.22 Å and 3 Y (1 at 3.62, 1 at 3.65 and 1 at 3.68 Å)", "Co1": "5 Al (2 at 2.48, 1 at 2.53 and 2 at 2.56 Å) and 4 Y (1 at 2.70, 2 at 2.98 and 1 at 3.02 Å)", "Co2": "6 Al (1 at 2.44, 3 at 2.45 and 2 at 2.50 Å) and 3 Y (1 at 2.70 and 2 at 3.04 Å)", "Co3": "3 Al (1 at 2.67, 1 at 2.70 and 1 at 2.73 Å) and 6 Y (2 at 2.86, 2 at 2.91 and 2 at 2.93 Å)", "Al1": "3 Co (1 at 2.44 and 2 at 2.45 Å), 3 Al (1 at 2.70 and 2 at 2.76 Å) and 5 Y (1 at 3.10, 2 at 3.12 and 2 at 3.28 Å)", "Al2": "4 Co (1 at 2.45, 2 at 2.50 and 1 at 2.70 Å), 3 Al (1 at 2.70 and 2 at 2.76 Å) and 5 Y (3 at 3.15 and 2 at 3.20 Å)", "Al3": "3 Co (2 at 2.48 and 1 at 2.67 Å), 1 Al at 2.80 Å and 7 Y at 3.14 to 3.28 Å", "Al4": "4 Co (1 at 2.53, 2 at 2.56 and 1 at 2.73 Å), 3 Al (2 at 2.77 and 1 at 2.80 Å) and 5 Y (1 at 3.10, 2 at 3.11 and 2 at 3.16 Å)"}, "lowest_mixture_of_other_formulas": [{"formula": "CoAl", "space_group": "Pm-3m", "share_of_atoms": 0.54, "formation_energy_eV_per_atom": -0.537, "structure_is_from": "the Materials Project"}, {"formula": "Y8CoAl3", "space_group": "P6_3mc", "share_of_atoms": 0.36, "formation_energy_eV_per_atom": -0.295, "structure_is_by_analogy": true}, {"formula": "Y3Al2", "space_group": "I4/mcm", "share_of_atoms": 0.1, "formation_energy_eV_per_atom": -0.4, "structure_is_by_analogy": true}], "energy_above_that_mixture_meV_per_atom": 37}, "structure": {"cell": {"a": 25.648, "b": 4.013, "c": 6.981}, "sites": [["Y", "4c", 0.0363, 0.25, 0.1535], ["Y", "4c", 0.1322, 0.25, 0.5208], ["Y", "4c", 0.1737, 0.25, 0.0163], ["Co", "4c", 0.0423, 0.25, 0.7213], ["Co", "4c", 0.2374, 0.25, 0.5267], ["Co", "4c", 0.3867, 0.25, 0.722], ["Al", "4c", 0.2815, 0.25, 0.2166], ["Al", "4c", 0.2856, 0.25, 0.8299], ["Al", "4c", 0.4138, 0.25, 0.3527], ["Al", "4c", 0.4629, 0.25, 0.9946]], "relaxed_in": "r²SCAN", "before_relaxation": {"source": "a guess, made by putting other elements into another crystal's structure, and relaxing or resizing it with learned potentials", "space_group": "Pnma", "cell": {"a": 25.222, "b": 4.013, "c": 7.022}, "sites": [["Y", "4c", 0.0377, 0.25, 0.154], ["Y", "4c", 0.1326, 0.25, 0.5224], ["Y", "4c", 0.1722, 0.25, 0.0227], ["Co", "4c", 0.0428, 0.25, 0.7242], ["Co", "4c", 0.2383, 0.25, 0.5352], ["Co", "4c", 0.387, 0.25, 0.7298], ["Al", "4c", 0.2827, 0.25, 0.2241], ["Al", "4c", 0.286, 0.25, 0.8368], ["Al", "4c", 0.4118, 0.25, 0.3534], ["Al", "4c", 0.4626, 0.25, 0.9936]]}}, "notes_on_the_results": {"notes": ["The relaxed crystal is itself among the listed phases, one built by analogy with a form of Ce₃Co₃Al₄."]}, "run_times": {"relaxation_and_ground_state": ["The learned potential PET-OMat, first guess at the structure, which DFT may not use (40 atoms): 8 s on 4 vCPUs (Intel Xeon).", "r²SCAN single point (40 atoms, 18 k-points, spin-polarised): 2.0 min on 16 vCPUs (Intel Xeon).", "r²SCAN relaxation, 2 runs (40 atoms, spin-polarised): 1.8 min (56 k-points, 6 steps) and 4.8 min (144 k-points, 5 steps) on 16 vCPUs (Intel Xeon).", "r²SCAN single point, 46 runs: from 20 s (40 atoms, 60 k-points, light settings) to 8.1 min (80 atoms, 30 k-points, spin-polarised, light settings) on 16 vCPUs, summing to 1.9 h.", "r²SCAN single point with band energies (40 atoms, 144 k-points, bands at 114 k-points, spin-polarised): 3.6 min on 16 vCPUs (Intel Xeon).", "Together these used 33 vCPU-hours."]}}